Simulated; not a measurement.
{"formula": "Na6BrCl5", "space_group": "C2/m", "property": "spin–orbit splittings at the band edges", "method": {"name": "r²SCAN with spin–orbit coupling", "program": "dft", "known_error": "In our tests on 11 semiconductors with no atom heavier than tellurium, r²SCAN's split-off energies were typically 5% under the measured ones (in Carrier and Wei, arXiv:cond-mat/0403409), while its gaps are usually too narrow, and its spin splittings have had only one test against measurement (Sakano et al., arXiv:1205.3005)."}, "notes": ["The bands, and so the gap, were made self-consistent with spin–orbit coupling, with no atom moved.", "The crystal has an inversion, which with time reversal keeps every level twofold, so no band's spins are split.", "The remaining notes are on the crystal's structure and ground state.", "The gap of a halide in r²SCAN is typically 25 to 35% too narrow, by our tests."], "structure": {"cell": {"a": 6.943, "b": 12.023, "c": 6.94, "beta": 109.48}, "sites": [["Na", "4i", 0.257, 0, 0.7449], ["Na", "8j", 0.2443, 0.3289, 0.7464], ["Br", "2a", 0, 0, 0], ["Cl", "2d", 0, 0.5, 0.5], ["Cl", "4g", 0, 0.3334, 0], ["Cl", "4h", 0, 0.1662, 0.5]], "relaxed_in": "r²SCAN", "starting_structure": "a calculated one from the Alexandria database"}, "values": {"r²SCAN_gap_without_the_coupling_eV": 5.64, "r²SCAN_gap_with_the_coupling_eV": 5.55, "valence_top_at": "Γ", "conduction_bottom_at": "Γ", "valence_split_off_energy_eV": 0.29, "valence_spin_splitting_meV": 0, "valence_spin_splitting_coefficient_α_eV_Å": 0, "conduction_spin_splitting_meV": 0, "conduction_spin_splitting_coefficient_α_eV_Å": 0}, "ground_state": {"method": "r²SCAN", "program": "dft", "energy_above_hull_meV_per_atom": 4, "magnetic_order": "none"}, "notes_on_the_results": {"notes": ["Without the coupling, the valence edge at Γ has three levels within 32 meV. With it, the second pair of levels there lies 24 meV lower than the first, and the third 302 meV lower. That fits one threefold level which the crystal field has split, with a split-off energy of 289 meV, though the levels' orbitals weren't examined.", "Without the coupling, the conduction edge isn't a threefold level that lies clear of the other bands, so it gets no split-off energy."]}, "run_times": {"this_property": ["r²SCAN+SOC single point with band energies (12 atoms, 36 k-points, with a search for the band edges over many further k-points): 8 s on 16 vCPUs (AMD EPYC)."]}}